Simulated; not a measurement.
{"formula": "MnPtGeO6", "space_group": "P-31c", "property": "refractive index and optical absorption", "method": {"name": "r²SCAN+U by independent particles, moved to HSE06's gap, without excitons, local fields, phonons or spin–orbit coupling", "program": "dft", "known_error": "Our tests don't cover a spectrum that fails its checks."}, "notes": ["HSE06 can hold up moments and open a false gap in a compound that is really a metal, as many with one d electron or a mixed valence are.", "Coordinates of k are in the reciprocal axes of the conventional cell.", "The remaining notes are on the crystal's structure and ground state.", "In our tests on oxides, the gap in r²SCAN with a U missed measured ones by 0.5 eV on average, and was about as often too wide as too narrow.", "r²SCAN+U can choose the wrong magnetic order, or give one to a crystal that really has none."], "caution": "Some of these results are doubtful; see the notes after them.", "values": {"refractive_index_at_589_nm": null, "onset_of_direct_absorption_at_1_per_μm_eV": null}, "structure": {"cell": {"a": 4.908, "c": 8.363}, "sites": [["Mn", "2b", 0, 0, 0], ["Pt", "2c", "1/3", "2/3", 0.25], ["Ge", "2d", "2/3", "1/3", 0.25], ["O", "12i", 0.0167, 0.3438, 0.6247]], "relaxed_in": "r²SCAN+U (U = 1.7 eV on Mn)", "starting_structure": "a calculated one from the Alexandria database"}, "ground_state": {"method": "r²SCAN+U", "program": "dft", "energy_above_hull_meV_per_atom": 117, "magnetic_order": "ferromagnetic", "kind_of_order_is_decided_in_this_method": false}, "notes_on_the_results": {"notes": ["The unshifted direct gap is under 0.15 eV. The dipoles grow as one over that gap, and a shift doesn't shrink them, so the absorption near the edge can be far too high. So none of the figures in these notes is given as a value.", "Optical spectrum by independent particles, in the DFT code with r²SCAN+U, without excitons, local fields, phonons or spin–orbit coupling. Every transition is moved up by 1.19 eV, which makes the least direct gap 1.30 eV, as in HSE06. The band gap in HSE06 is 1.24 eV, and without phonons nothing is absorbed between the two.", "The transition across r²SCAN+U's least direct gap, at a point near k = (0.59, −0.3, 0.48), is weak: its Kane energy 2|p|²/m is 0.02 eV, as a mean over polarisations (0.02 across c and 0.00 along c). No transition at that point up to 3.0 eV higher has a mean Kane energy of 1 eV.", "Averaged over polarisations, absorption reaches 1 per μm (10⁴ cm⁻¹) at 1.30 eV, which is 0.06 eV above the band gap of 1.24 eV, and 10 per μm at 1.60 eV. At 589 nm (2.10 eV) it is 22 per μm.", "The polarisations' onsets lie close together: their spread, from where one reaches 1 per μm to where all do, is 0.06 eV.", "Up to 8 eV, the mean ε₂, smoothed by 0.1 eV, has peaks of 8.2 at 1.8 eV, 7.8 at 5.0 eV and 7.2 at 6.8 eV.", "With the ions held, the mean permittivity is 9.30 in the static limit, for a long-wave index of 3.05 and a birefringence of 0.012. At 589 nm the mean refractive index is 2.51 (2.85 across c and 2.05 along c), with a birefringence of 0.802. That photon's energy lies above the direct gap, so the index there is the real part of a complex one, and can change fast with the wavelength. The mean index doesn't rise from 656 nm to 486, where it is 3.11 and 2.52, so it has no Abbe number.", "Sunlight (AM1.5G) offers 38.0 mA/cm² above the band gap of 1.24 eV, of which a film 500 nm thick on a mirror, with no reflection at its front, absorbs 35.9 by direct transitions. With only the radiative loss of a perfect absorber with that gap, the film's efficiency would be 31.2%.", "The shift exceeds the gap that it corrects, so the strength of the absorption near the edge is uncertain. In a magnet one shift for all transitions is crude, and those within an ion's own shell, which colour many such crystals, are missing. If p, d or f levels of Pt form a band edge, spin–orbit coupling mixes them, which can brighten a weak or forbidden transition, though not one that parity forbids.", "The remaining notes are on the crystal's structure and ground state.", "The magnetic order is undecided, since the lowest states are too close to rank with confidence.", "The gap depends on the order: in r²SCAN+U and on the same k-points, another state, with opposed spins and no net moment, has a gap of 0.38 eV."]}, "run_times": {"this_property": ["HSE06 single point with band energies (18 atoms, 48 k-points, bands at 4 k-points, spin-polarised): 51 s on 16 vCPUs (AMD EPYC).", "r²SCAN+U single point with independent-particle optics (18 atoms, 600 k-points, 150 bands, k·p interpolation between the k-points, spin-polarised): 65 s on 16 vCPUs (AMD EPYC).", "r²SCAN+U single point with independent-particle optics (18 atoms, 600 k-points, 1 k-point for the optics, 41 empty bands, spin-polarised): 41 s on 16 vCPUs (AMD EPYC).", "Together these used 42 vCPU-minutes."]}}